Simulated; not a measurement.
{"formula": "Ti5Ru4Ag", "space_group": "P4/mmm", "property": "relaxed structure and formation energy", "method": {"name": "r²SCAN", "program": "dft", "known_error": "On alloys and other crystals with few anions or none in our tests, it missed measured formation enthalpies by 0.05 eV per atom and volumes by 1.5% on average. Its competing phases and elements may have used any of our builds. Put on one zero, their energies agreed within 0.13 meV per atom in nine of ten, but about one magnetic run in fifty ended in another state."}, "notes": ["A learned potential took the relaxation's first steps, and DFT finished it. No distortion of lower symmetry was looked for, except any that an order of spins or orbitals brings, so the crystal may be unstable against one.", "The hull is built from a list of measured and predicted phases of these elements, in the same method. Most of those were relaxed by a learned potential and then loosely by DFT, which in a few left the potential's cell as it was.", "In our tests the cohesive energies of 22 transition metals missed by 0.4 eV per atom on average, and a compound carries its elements' errors in proportion.", "The states at the Fermi level are averaged over about 0.1 eV.", "A label such as Ti1 counts that element's sites, in the structure's order.", "The formation energy is relative to ω-Ti (lower in r²SCAN than its usual form), hcp Ru and fcc Ag.", "Our list of phases has no other structure of this formula, so none was compared."], "structure": {"cell": {"a": 3.06, "c": 16.021}, "sites": [["Ti", "1a", 0, 0, 0], ["Ti", "2g", 0, 0, 0.1916], ["Ti", "2g", 0, 0, 0.3826], ["Ru", "2h", 0.5, 0.5, 0.0959], ["Ru", "2h", 0.5, 0.5, 0.2889], ["Ag", "1d", 0.5, 0.5, 0.5]], "relaxed_in": "r²SCAN", "before_relaxation": {"source": "a calculated one from the Alexandria database", "space_group": "P4/mmm", "cell": {"a": 3.064, "c": 16.238}, "sites": [["Ti", "1a", 0, 0, 0], ["Ti", "2g", 0, 0, 0.1907], ["Ti", "2g", 0, 0, 0.3808], ["Ru", "2h", 0.5, 0.5, 0.0953], ["Ru", "2h", 0.5, 0.5, 0.2872], ["Ag", "1d", 0.5, 0.5, 0.5]]}}, "values": {"formation_energy_eV_per_atom": -0.625, "energy_above_hull_meV_per_atom": 57, "cohesive_energy_eV_per_atom": 5.77, "band_gap_eV": 0.0, "states_at_fermi_level_per_eV_per_atom": 0.51, "unenhanced_sommerfeld_coefficient_mJ_per_K2_per_mol_of_atoms": 1.2, "density_g_per_cm3": 8.32, "volume_Å3_per_atom": 15.0, "magnetic_order": "none", "dimensions_of_bonding": 3, "is_polar": false, "nearest_neighbours_Å": {"Ti–Ru": 2.63, "Ti–Ag": 2.87}, "neighbours": {"Ti1": "8 Ru at 2.65 Å and 6 Ti (4 at 3.06 and 2 at 3.07 Å)", "Ti2": "8 Ru (4 at 2.65 and 4 at 2.67 Å) and 6 Ti (5 at 3.06 and 1 at 3.07 Å)", "Ti3": "4 Ru at 2.63 Å, 4 Ag at 2.87 Å and 5 Ti at 3.06 Å", "Ru1": "8 Ti at 2.65 Å and 6 Ru (4 at 3.06, 1 at 3.07 and 1 at 3.09 Å)", "Ru2": "8 Ti (4 at 2.63 and 4 at 2.67 Å) and 5 Ru (4 at 3.06 and 1 at 3.09 Å)", "Ag": "8 Ti at 2.87 Å and 4 Ag at 3.06 Å"}, "shortest_distances_of_other_pairs_Å": {"Ru–Ag": 3.38}, "lowest_mixture_of_other_formulas": [{"formula": "TiRu", "space_group": "Pm-3m", "share_of_atoms": 0.8, "formation_energy_eV_per_atom": -0.839, "structure_is_from": "the Materials Project"}, {"formula": "TiAg", "space_group": "P4/nmm", "share_of_atoms": 0.2, "formation_energy_eV_per_atom": -0.054, "structure_is_from": "the Materials Project"}], "energy_above_that_mixture_meV_per_atom": 57}, "notes_on_the_results": {"notes": ["No lower state came from starting with parallel or opposed spins."]}, "run_times": {"relaxation_and_ground_state": ["The learned potential PET-MAD, first guess at the structure, which DFT may not use (10 atoms): 14 s on 4 vCPUs (Intel Xeon).", "r²SCAN single point, 7 runs (10 atoms): from 9 s (256 k-points, light settings) to 22 s (256 k-points, spin-polarised, light settings) on 4 vCPUs (AMD EPYC), summing to 1.9 min.", "r²SCAN single point, 4 runs (20 atoms, 128 k-points, spin-polarised, light settings): 12 to 21 s each on 16 vCPUs (AMD EPYC), summing to 59 s.", "r²SCAN relaxation (10 atoms, 288 k-points, 5 steps): 10 s on 16 vCPUs (AMD EPYC).", "r²SCAN single point with band energies (10 atoms, 324 k-points, bands at 162 k-points): 9 s on 16 vCPUs (Intel Xeon).", "Together these used 29 vCPU-minutes."]}}